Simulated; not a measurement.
{"material": "amorphous Al₀.₉Nb₀.₁O₁.₆ on 4H-SiC", "family": "amorphous insulators on GaN and silicon carbide", "design": {"channel": "4H-SiC", "host": "Al", "guest": "Nb", "share": 0.1, "nitrogen": 0}, "what": "one periodic stack of amorphous Al₀.₉Nb₀.₁O₁.₆ and 4H-SiC(0001), with two interfaces", "formula": "Al38Nb4C120H24O79Si120", "method": "Quenched from the melt with the learned potential PET-MAD, and partly relaxed in r²SCAN with the channel's inner planes held. The barriers use this stack's line-up, HSE06 edges for the channel, and dielectric-dependent PBE0 edges for the vibrating glass. The channel is two mirrored halves, whose backs are capped with hydrogen and face each other across a gap.", "check_against_measurements": {"summary": "Barriers for holes were compared with 18 photoemission values from three groups, mostly of simple oxides on GaN. A change of insulator within one group's values was 0.63 eV off, against 1.03 eV for predicting no change, but among the metal oxides alone it was hardly better than predicting no change. Barriers for electrons failed the same check (1.6 eV off, no better than no change), and oxynitrides, the interface's own dipole and the other properties are unchecked.", "properties": {"barrier for holes": {"bar": "missed, with an error in a change of 0.63 eV, where 0.5 was allowed and predicting no change gives 1.03", "least_change_taken_as_resolved": "0.65 eV"}}, "failed": {"barrier for electrons": "an error in a change of 1.63 eV, against a bar of 0.50 and 1.60 for predicting no change"}}, "known_limit": "Against 12 measured cases on GaN and SiC, ten of this method's conduction edges were within about 0.8 eV, as often high as low. MgO's was about 3 eV too low, and that of an oxide of Al and Ti 1.5 eV too high. So a change in the barrier for electrons between insulators was no better than predicting none.", "caveats": ["By our own rule, a cell is partly crystallised if its cations' strongest Bragg peak is over half a perfect crystal's. Glassy ones have 0.15 to 0.4 of it, and some lie between.", "The hybrid's gaps of these glasses can miss those of real films by about 2 eV either way. Silica's is 9.9 eV against a measured 8.9 (Afanas'ev and Stesmans, 2000), and MgO's barriers on GaN are 2.3 eV for holes and 0.1 for electrons, against a measured 1.2 and 2.8 (Supardan and colleagues, 2019)."], "against_photoemission": "This very pair wasn't compared. In the check's Al₂O₃ on 4H-SiC, the insulator's conduction edge over the channel's valence edge is 0.82 eV below one group's measured value, and the barrier for holes is 0.71 eV above one group's measured value. This design may miss by another amount.", "quench_ps": 13.8, "partly_crystallised": false, "strongest_bragg_peak_of_the_cations": 0.206, "barriers_ev": {"electrons": 0.433, "holes": 3.353}, "r2scan_gap_at_one_k_point_ev": 2.101, "largest_force_left_ev_angstrom": 0.03, "structure_from_learned_potential": {"lattice_angstrom": [[9.228, 5.328, 0.0], [-9.228, 5.328, 0.0], [0.0, 0.0, 45.348]], "sites_fractional": [["Si", 0.0005, 0.5028, 0.6026], ["Si", 0.1696, 0.8416, 0.606], ["Si", 0.0025, 0.0082, 0.6033], ["Si", 0.1684, 0.3368, 0.6046], ["Si", 0.3314, 0.6691, 0.6063], ["Si", 0.3342, 0.1697, 0.605], ["Si", 0.5059, 0.5069, 0.6046], ["Si", 0.6703, 0.8382, 0.6034], ["Si", 0.5034, 0.0054, 0.6054], ["Si", 0.6725, 0.3366, 0.6051], ["Si", 0.8343, 0.6705, 0.6031], ["Si", 0.8341, 0.1667, 0.6028], ["C", 0.1683, 0.6722, 0.5914], ["C", 0.3364, 0.0047, 0.5911], ["C", 0.1707, 0.173, 0.5902], ["C", 0.3345, 0.5038, 0.5918], ["C", 0.499, 0.8346, 0.592], ["C", 0.5031, 0.3365, 0.592], ["C", 0.6682, 0.6713, 0.5893], ["C", 0.8345, 0.0027, 0.589], ["C", 0.6686, 0.1689, 0.59], ["C", 0.8351, 0.5033, 0.5898], ["C", 0.0031, 0.8393, 0.591], ["C", 0.0023, 0.335, 0.5901], ["Si", 0.1673, 0.6682, 0.5493], ["Si", 0.3339, 0.0009, 0.5493], ["Si", 0.1675, 0.168, 0.5487], ["Si", 0.3334, 0.5008, 0.5493], ["Si", 0.4992, 0.8331, 0.5494], ["Si", 0.5006, 0.3336, 0.5495], ["Si", 0.6667, 0.6674, 0.5484], ["Si", 0.8333, 0.0001, 0.5481], ["Si", 0.6665, 0.1668, 0.5488], ["Si", 0.8333, 0.5003, 0.5486], ["Si", 0.0008, 0.8344, 0.5491], ["Si", 0.0005, 0.3332, 0.5485], ["C", 0.1667, 0.5, 0.535], ["C", 0.3333, 0.8333, 0.535], ["C", 0.1667, 1.0, 0.535], ["C", 0.3333, 0.3333, 0.535], ["C", 0.5, 0.6667, 0.535], ["C", 0.5, 0.1667, 0.535], ["C", 0.6667, 0.5, 0.535], ["C", 0.8333, 0.8333, 0.535], ["C", 0.6667, 1.0, 0.535], ["C", 0.8333, 0.3333, 0.535], ["C", 0.0, 0.6667, 0.535], ["C", 0.0, 0.1667, 0.535], ["Si", 0.1667, 0.5, 0.4933], ["Si", 0.3333, 0.8333, 0.4933], ["Si", 0.1667, 1.0, 0.4933], ["Si", 0.3333, 0.3333, 0.4933], ["Si", 0.5, 0.6667, 0.4933], ["Si", 0.5, 0.1667, 0.4933], ["Si", 0.6667, 0.5, 0.4933], ["Si", 0.8333, 0.8333, 0.4933], ["Si", 0.6667, 1.0, 0.4933], ["Si", 0.8333, 0.3333, 0.4933], ["Si", 0.0, 0.6667, 0.4933], ["Si", 0.0, 0.1667, 0.4933], ["C", 0.1667, 0.6667, 0.4794], ["C", 0.3333, 0.0, 0.4794], ["C", 0.1667, 0.1667, 0.4794], ["C", 0.3333, 0.5, 0.4794], ["C", 0.5, 0.8333, 0.4794], ["C", 0.5, 0.3333, 0.4794], ["C", 0.6667, 0.6667, 0.4794], ["C", 0.8333, 0.0, 0.4794], ["C", 0.6667, 0.1667, 0.4794], ["C", 0.8333, 0.5, 0.4794], ["C", 0.0, 0.8333, 0.4794], ["C", 0.0, 0.3333, 0.4794], ["Si", 0.1667, 0.6667, 0.4377], ["Si", 0.3333, 0.0, 0.4377], ["Si", 0.1667, 0.1667, 0.4377], ["Si", 0.3333, 0.5, 0.4377], ["Si", 0.5, 0.8333, 0.4377], ["Si", 0.5, 0.3333, 0.4377], ["Si", 0.6667, 0.6667, 0.4377], ["Si", 0.8333, 0.0, 0.4377], ["Si", 0.6667, 0.1667, 0.4377], ["Si", 0.8333, 0.5, 0.4377], ["Si", 0.0, 0.8333, 0.4377], ["Si", 0.0, 0.3333, 0.4377], ["C", 1.0, 0.5, 0.424], ["C", 0.1667, 0.8333, 0.424], ["C", 0.0, 0.0, 0.424], ["C", 0.1667, 0.3333, 0.424], ["C", 0.3333, 0.6667, 0.424], ["C", 0.3333, 0.1667, 0.424], ["C", 0.5, 0.5, 0.424], ["C", 0.6667, 0.8333, 0.424], ["C", 0.5, 1.0, 0.424], ["C", 0.6667, 0.3333, 0.424], ["C", 0.8333, 0.6667, 0.424], ["C", 0.8333, 0.1667, 0.424], ["Si", 1.0, 0.5, 0.3822], ["Si", 0.1667, 0.8333, 0.3822], ["Si", 0.0, 0.0, 0.3822], ["Si", 0.1667, 0.3333, 0.3822], ["Si", 0.3333, 0.6667, 0.3822], ["Si", 0.3333, 0.1667, 0.3822], ["Si", 0.5, 0.5, 0.3822], ["Si", 0.6667, 0.8333, 0.3822], ["Si", 0.5, 1.0, 0.3822], ["Si", 0.6667, 0.3333, 0.3822], ["Si", 0.8333, 0.6667, 0.3822], ["Si", 0.8333, 0.1667, 0.3822], ["C", 0.1667, 0.6667, 0.3683], ["C", 0.3333, 0.0, 0.3683], ["C", 0.1667, 0.1667, 0.3683], ["C", 0.3333, 0.5, 0.3683], ["C", 0.5, 0.8333, 0.3683], ["C", 0.5, 0.3333, 0.3683], ["C", 0.6667, 0.6667, 0.3683], ["C", 0.8333, 0.0, 0.3683], ["C", 0.6667, 0.1667, 0.3683], ["C", 0.8333, 0.5, 0.3683], ["C", 0.0, 0.8333, 0.3683], ["C", 0.0, 0.3333, 0.3683], ["H", 0.1667, 0.6667, 0.3447], ["H", 0.3333, 0.0, 0.3447], ["H", 0.1667, 0.1667, 0.3447], ["H", 0.3333, 0.5, 0.3447], ["H", 0.5, 0.8333, 0.3447], ["H", 0.5, 0.3333, 0.3447], ["H", 0.6667, 0.6667, 0.3447], ["H", 0.8333, 0.0, 0.3447], ["H", 0.6667, 0.1667, 0.3447], ["H", 0.8333, 0.5, 0.3447], ["H", 0.0, 0.8333, 0.3447], ["H", 0.0, 0.3333, 0.3447], ["Si", 0.9958, 0.4995, 0.9992], ["Si", 0.1657, 0.8329, 0.0003], ["Si", 0.9988, 0.9983, 0.999], ["Si", 0.1646, 0.3357, 0.9996], ["Si", 0.3322, 0.664, 0.9992], ["Si", 0.3343, 0.1681, 0.0011], ["Si", 0.495, 0.4967, 0.0018], ["Si", 0.6645, 0.8311, 0.9995], ["Si", 0.5026, 0.002, 0.0004], ["Si", 0.6625, 0.3375, 0.9987], ["Si", 0.8316, 0.6709, 0.9984], ["Si", 0.8293, 0.1657, 0.0], ["C", 0.1654, 0.6656, 0.013], ["C", 0.3344, 0.0011, 0.0139], ["C", 0.1649, 0.1674, 0.0127], ["C", 0.3292, 0.498, 0.0147], ["C", 0.4992, 0.8323, 0.0135], ["C", 0.4973, 0.3325, 0.0151], ["C", 0.6633, 0.6658, 0.0136], ["C", 0.8319, 0.9991, 0.0129], ["C", 0.6673, 0.1711, 0.0137], ["C", 0.8311, 0.5031, 0.0127], ["C", 0.9989, 0.8343, 0.0141], ["C", 0.9972, 0.3315, 0.0135], ["Si", 0.1663, 0.6664, 0.055], ["Si", 0.3337, 0.0003, 0.0555], ["Si", 0.1663, 0.1669, 0.0552], ["Si", 0.3322, 0.4995, 0.0558], ["Si", 0.4998, 0.8328, 0.0552], ["Si", 0.4997, 0.3329, 0.056], ["Si", 0.6663, 0.6668, 0.0553], ["Si", 0.8332, 0.9997, 0.0552], ["Si", 0.6671, 0.168, 0.0553], ["Si", 0.833, 0.5008, 0.0547], ["Si", 0.9995, 0.8332, 0.0553], ["Si", 0.9995, 0.3329, 0.0553], ["C", 0.1667, 0.5, 0.0693], ["C", 0.3333, 0.8333, 0.0693], ["C", 0.1667, 1.0, 0.0693], ["C", 0.3333, 0.3333, 0.0693], ["C", 0.5, 0.6667, 0.0693], ["C", 0.5, 0.1667, 0.0693], ["C", 0.6667, 0.5, 0.0693], ["C", 0.8333, 0.8333, 0.0693], ["C", 0.6667, 1.0, 0.0693], ["C", 0.8333, 0.3333, 0.0693], ["C", 0.0, 0.6667, 0.0693], ["C", 0.0, 0.1667, 0.0693], ["Si", 0.1667, 0.5, 0.111], ["Si", 0.3333, 0.8333, 0.111], ["Si", 0.1667, 1.0, 0.111], ["Si", 0.3333, 0.3333, 0.111], ["Si", 0.5, 0.6667, 0.111], ["Si", 0.5, 0.1667, 0.111], ["Si", 0.6667, 0.5, 0.111], ["Si", 0.8333, 0.8333, 0.111], ["Si", 0.6667, 1.0, 0.111], ["Si", 0.8333, 0.3333, 0.111], ["Si", 0.0, 0.6667, 0.111], ["Si", 0.0, 0.1667, 0.111], ["C", 0.1667, 0.6667, 0.125], ["C", 0.3333, 0.0, 0.125], ["C", 0.1667, 0.1667, 0.125], ["C", 0.3333, 0.5, 0.125], ["C", 0.5, 0.8333, 0.125], ["C", 0.5, 0.3333, 0.125], ["C", 0.6667, 0.6667, 0.125], ["C", 0.8333, 0.0, 0.125], ["C", 0.6667, 0.1667, 0.125], ["C", 0.8333, 0.5, 0.125], ["C", 0.0, 0.8333, 0.125], ["C", 0.0, 0.3333, 0.125], ["Si", 0.1667, 0.6667, 0.1666], ["Si", 0.3333, 0.0, 0.1666], ["Si", 0.1667, 0.1667, 0.1666], ["Si", 0.3333, 0.5, 0.1666], ["Si", 0.5, 0.8333, 0.1666], ["Si", 0.5, 0.3333, 0.1666], ["Si", 0.6667, 0.6667, 0.1666], ["Si", 0.8333, 0.0, 0.1666], ["Si", 0.6667, 0.1667, 0.1666], ["Si", 0.8333, 0.5, 0.1666], ["Si", 0.0, 0.8333, 0.1666], ["Si", 0.0, 0.3333, 0.1666], ["C", 1.0, 0.5, 0.1803], ["C", 0.1667, 0.8333, 0.1803], ["C", 0.0, 0.0, 0.1803], ["C", 0.1667, 0.3333, 0.1803], ["C", 0.3333, 0.6667, 0.1803], ["C", 0.3333, 0.1667, 0.1803], ["C", 0.5, 0.5, 0.1803], ["C", 0.6667, 0.8333, 0.1803], ["C", 0.5, 1.0, 0.1803], ["C", 0.6667, 0.3333, 0.1803], ["C", 0.8333, 0.6667, 0.1803], ["C", 0.8333, 0.1667, 0.1803], ["Si", 1.0, 0.5, 0.2221], ["Si", 0.1667, 0.8333, 0.2221], ["Si", 0.0, 0.0, 0.2221], ["Si", 0.1667, 0.3333, 0.2221], ["Si", 0.3333, 0.6667, 0.2221], ["Si", 0.3333, 0.1667, 0.2221], ["Si", 0.5, 0.5, 0.2221], ["Si", 0.6667, 0.8333, 0.2221], ["Si", 0.5, 1.0, 0.2221], ["Si", 0.6667, 0.3333, 0.2221], ["Si", 0.8333, 0.6667, 0.2221], ["Si", 0.8333, 0.1667, 0.2221], ["C", 0.1667, 0.6667, 0.236], ["C", 0.3333, 0.0, 0.236], ["C", 0.1667, 0.1667, 0.236], ["C", 0.3333, 0.5, 0.236], ["C", 0.5, 0.8333, 0.236], ["C", 0.5, 0.3333, 0.236], ["C", 0.6667, 0.6667, 0.236], ["C", 0.8333, 0.0, 0.236], ["C", 0.6667, 0.1667, 0.236], ["C", 0.8333, 0.5, 0.236], ["C", 0.0, 0.8333, 0.236], ["C", 0.0, 0.3333, 0.236], ["H", 0.1667, 0.6667, 0.2596], ["H", 0.3333, 0.0, 0.2596], ["H", 0.1667, 0.1667, 0.2596], ["H", 0.3333, 0.5, 0.2596], ["H", 0.5, 0.8333, 0.2596], ["H", 0.5, 0.3333, 0.2596], ["H", 0.6667, 0.6667, 0.2596], ["H", 0.8333, 0.0, 0.2596], ["H", 0.6667, 0.1667, 0.2596], ["H", 0.8333, 0.5, 0.2596], ["H", 0.0, 0.8333, 0.2596], ["H", 0.0, 0.3333, 0.2596], ["O", 0.5927, 0.3252, 0.841], ["Al", 0.486, 0.32, 0.9425], ["O", 0.2575, 0.5513, 0.6941], ["O", 0.904, 0.0895, 0.6949], ["O", 0.522, 0.5263, 0.6402], ["O", 0.082, 0.3219, 0.7301], ["Nb", 0.6724, 0.0524, 0.7686], ["O", 0.6786, 0.8457, 0.9621], ["O", 0.8486, 0.9597, 0.8543], ["O", 0.1494, 0.7228, 0.8173], ["O", 0.6358, 0.6259, 0.7533], ["O", 0.5137, 0.9445, 0.9123], ["Al", 0.2795, 0.9293, 0.8496], ["Al", 0.8186, 0.6252, 0.8945], ["Al", 0.1709, 0.9995, 0.9497], ["O", 0.1263, 0.9575, 0.7897], ["O", 0.2266, 0.9839, 0.9141], ["O", 0.3949, 0.3893, 0.918], ["Al", 0.4132, 0.2364, 0.7158], ["Al", 0.3381, 0.4982, 0.9446], ["O", 0.3246, 0.418, 0.7557], ["Al", 0.2652, 0.4232, 0.7174], ["O", 0.3133, 0.1641, 0.6413], ["Al", 0.931, 0.4486, 0.8893], ["O", 0.7155, 0.1852, 0.6889], ["O", 0.64, 0.1502, 0.7993], ["Al", 0.8977, 0.2385, 0.7112], ["Al", 0.9588, 0.9564, 0.776], ["Al", 0.1313, 0.3281, 0.7668], ["O", 0.092, 0.4231, 0.7924], ["Al", 0.4995, 0.4406, 0.7707], ["O", 0.6726, 0.6423, 0.9117], ["Al", 0.4968, 0.5457, 0.8971], ["O", 0.8613, 0.818, 0.8039], ["O", 0.9966, 0.6341, 0.8964], ["O", 0.5354, 0.8164, 0.8655], ["O", 0.9827, 0.9015, 0.7392], ["O", 0.9853, 0.477, 0.964], ["O", 0.3083, 0.653, 0.6435], ["Al", 0.6801, 0.7352, 0.7865], ["O", 0.4324, 0.8791, 0.6948], ["O", 0.9739, 0.3776, 0.6846], ["O", 0.5462, 0.6924, 0.6876], ["O", 0.5083, 0.009, 0.641], ["Al", 0.4006, 0.7743, 0.8946], ["O", 0.0952, 0.8919, 0.8564], ["O", 0.8431, 0.8452, 0.6811], ["O", 0.8202, 0.6655, 0.6383], ["O", 0.3583, 0.9904, 0.8137], ["O", 0.8284, 0.1621, 0.9623], ["Al", 0.3394, 0.9305, 0.7258], ["Al", 0.6092, 0.2552, 0.8771], ["O", 0.1705, 0.8501, 0.9649], ["Al", 0.482, 0.6752, 0.838], ["O", 0.3285, 0.1657, 0.9634], ["O", 0.4308, 0.0806, 0.8664], ["Al", 0.9703, 0.9724, 0.705], ["Al", 0.5037, 0.1828, 0.8138], ["Nb", 0.7213, 0.9908, 0.8767], ["O", 0.5254, 0.0068, 0.9652], ["O", 0.7738, 0.9386, 0.7702], ["Al", 0.4031, 0.7158, 0.6792], ["Al", 0.6406, 0.5106, 0.8386], ["O", 0.9981, 0.4832, 0.6385], ["Al", 0.7155, 0.5439, 0.7314], ["O", 0.7672, 0.9678, 0.9152], ["Al", 0.6549, 0.9905, 0.9444], ["O", 0.8954, 0.607, 0.7386], ["Al", 0.9836, 0.33, 0.947], ["Al", 0.8437, 0.0009, 0.6584], ["O", 0.3254, 0.3229, 0.6963], ["Al", 0.2486, 0.1294, 0.7748], ["Al", 0.8002, 0.8, 0.9368], ["O", 0.472, 0.4741, 0.966], ["O", 0.0046, 0.0409, 0.6385], ["Nb", 0.6797, 0.657, 0.6675], ["O", 0.2087, 0.8044, 0.7546], ["O", 0.5541, 0.3675, 0.7392], ["O", 0.2935, 0.5818, 0.842], ["O", 0.9314, 0.8186, 0.9085], ["O", 0.6359, 0.342, 0.9639], ["O", 0.826, 0.693, 0.9634], ["O", 0.1772, 0.8569, 0.6416], ["Al", 0.0935, 0.8244, 0.8949], ["O", 0.169, 0.8449, 0.7033], ["O", 0.9756, 0.3431, 0.9099], ["Al", 0.4082, 0.0352, 0.9054], ["O", 0.4097, 0.0993, 0.6915], ["O", 0.4114, 0.2585, 0.7922], ["O", 0.8349, 0.1607, 0.6396], ["O", 0.8028, 0.6569, 0.8546], ["O", 0.1717, 0.3434, 0.6433], ["O", 0.9768, 0.442, 0.8516], ["Al", 0.0475, 0.7699, 0.7336], ["Al", 0.1339, 0.4825, 0.6624], ["O", 0.1596, 0.3503, 0.9616], ["O", 0.3382, 0.6438, 0.964], ["O", 0.137, 0.0607, 0.6862], ["O", 0.8074, 0.1981, 0.7463], ["O", 0.7139, 0.158, 0.8717], ["O", 0.516, 0.5484, 0.8582], ["O", 0.6899, 0.8545, 0.6395], ["O", 0.6938, 0.5339, 0.6933], ["O", 0.5017, 0.9801, 0.7485], ["O", 0.6027, 0.5408, 0.803], ["Al", 0.2243, 0.9669, 0.6725], ["O", 0.5177, 0.2193, 0.9131], ["Al", 0.2157, 0.859, 0.7907], ["Al", 0.5415, 0.0556, 0.6778], ["Al", 0.8249, 0.311, 0.6593], ["O", 0.0106, 0.9967, 0.9622], ["O", 0.694, 0.333, 0.6403], ["O", 0.3853, 0.6164, 0.9093], ["Nb", 0.1204, 0.5371, 0.8253], ["Al", 0.2135, 0.219, 0.6635], ["O", 0.7522, 0.4293, 0.889], ["Al", 0.9148, 0.8394, 0.842], ["O", 0.0921, 0.1542, 0.7761], ["O", 0.5507, 0.7599, 0.8053], ["O", 0.2694, 0.8135, 0.8802], ["O", 0.3101, 0.0954, 0.7415]]}, "structure_after_r2scan": {"lattice_angstrom": [[9.228, 5.328, 0.0], [-9.228, 5.328, 0.0], [0.0, 0.0, 45.348]], "sites_fractional": [["Si", 0.0003, 0.5009, 0.6028], ["Si", 0.1698, 0.8385, 0.6058], ["Si", 0.0038, 0.0073, 0.6032], ["Si", 0.1683, 0.3351, 0.6043], ["Si", 0.3315, 0.6668, 0.606], ["Si", 0.3342, 0.1672, 0.6048], ["Si", 0.5057, 0.5047, 0.6044], ["Si", 0.6703, 0.836, 0.6034], ["Si", 0.5032, 0.0029, 0.6051], ["Si", 0.6726, 0.3345, 0.6052], ["Si", 0.8345, 0.6687, 0.6031], ["Si", 0.8339, 0.165, 0.6027], ["C", 0.1682, 0.6698, 0.5914], ["C", 0.3364, 0.0025, 0.591], ["C", 0.1708, 0.1715, 0.5901], ["C", 0.3348, 0.5021, 0.5917], ["C", 0.4995, 0.8328, 0.592], ["C", 0.5032, 0.3346, 0.5921], ["C", 0.6683, 0.6696, 0.5893], ["C", 0.8352, 0.0012, 0.5892], ["C", 0.6685, 0.1671, 0.5901], ["C", 0.8353, 0.5019, 0.5899], ["C", 0.0033, 0.8381, 0.5912], ["C", 0.0019, 0.3334, 0.5901], ["Si", 0.1672, 0.6677, 0.5492], ["Si", 0.334, 0.0005, 0.5493], ["Si", 0.1675, 0.1678, 0.5486], ["Si", 0.3334, 0.5004, 0.5493], ["Si", 0.4992, 0.8326, 0.5494], ["Si", 0.5007, 0.3332, 0.5495], ["Si", 0.6667, 0.6671, 0.5484], ["Si", 0.8335, 0.9999, 0.5482], ["Si", 0.6666, 0.1666, 0.5488], ["Si", 0.8333, 0.5, 0.5486], ["Si", 0.0008, 0.8343, 0.5491], ["Si", 0.0004, 0.3329, 0.5485], ["C", 0.1667, 0.5, 0.535], ["C", 0.3333, 0.8333, 0.535], ["C", 0.1667, 1.0, 0.535], ["C", 0.3333, 0.3333, 0.535], ["C", 0.5, 0.6667, 0.535], ["C", 0.5, 0.1667, 0.535], ["C", 0.6667, 0.5, 0.535], ["C", 0.8333, 0.8333, 0.535], ["C", 0.6667, 1.0, 0.535], ["C", 0.8333, 0.3333, 0.535], ["C", 0.0, 0.6667, 0.535], ["C", 0.0, 0.1667, 0.535], ["Si", 0.1667, 0.5, 0.4933], ["Si", 0.3333, 0.8333, 0.4933], ["Si", 0.1667, 1.0, 0.4933], ["Si", 0.3333, 0.3333, 0.4933], ["Si", 0.5, 0.6667, 0.4933], ["Si", 0.5, 0.1667, 0.4933], ["Si", 0.6667, 0.5, 0.4933], ["Si", 0.8333, 0.8333, 0.4933], ["Si", 0.6667, 1.0, 0.4933], ["Si", 0.8333, 0.3333, 0.4933], ["Si", 0.0, 0.6667, 0.4933], ["Si", 0.0, 0.1667, 0.4933], ["C", 0.1667, 0.6667, 0.4794], ["C", 0.3333, 0.0, 0.4794], ["C", 0.1667, 0.1667, 0.4794], ["C", 0.3333, 0.5, 0.4794], ["C", 0.5, 0.8333, 0.4794], ["C", 0.5, 0.3333, 0.4794], ["C", 0.6667, 0.6667, 0.4794], ["C", 0.8333, 0.0, 0.4794], ["C", 0.6667, 0.1667, 0.4794], ["C", 0.8333, 0.5, 0.4794], ["C", 0.0, 0.8333, 0.4794], ["C", 0.0, 0.3333, 0.4794], ["Si", 0.1667, 0.6667, 0.4377], ["Si", 0.3333, 0.0, 0.4377], ["Si", 0.1667, 0.1667, 0.4377], ["Si", 0.3333, 0.5, 0.4377], ["Si", 0.5, 0.8333, 0.4377], ["Si", 0.5, 0.3333, 0.4377], ["Si", 0.6667, 0.6667, 0.4377], ["Si", 0.8333, 0.0, 0.4377], ["Si", 0.6667, 0.1667, 0.4377], ["Si", 0.8333, 0.5, 0.4377], ["Si", 0.0, 0.8333, 0.4377], ["Si", 0.0, 0.3333, 0.4377], ["C", 1.0, 0.5, 0.424], ["C", 0.1667, 0.8333, 0.424], ["C", 0.0, 0.0, 0.424], ["C", 0.1667, 0.3333, 0.424], ["C", 0.3333, 0.6667, 0.424], ["C", 0.3333, 0.1667, 0.424], ["C", 0.5, 0.5, 0.424], ["C", 0.6667, 0.8333, 0.424], ["C", 0.5, 1.0, 0.424], ["C", 0.6667, 0.3333, 0.424], ["C", 0.8333, 0.6667, 0.424], ["C", 0.8333, 0.1667, 0.424], ["Si", 1.0, 0.5, 0.3822], ["Si", 0.1667, 0.8333, 0.3822], ["Si", 0.0, 0.0, 0.3822], ["Si", 0.1667, 0.3333, 0.3822], ["Si", 0.3333, 0.6667, 0.3822], ["Si", 0.3333, 0.1667, 0.3822], ["Si", 0.5, 0.5, 0.3822], ["Si", 0.6667, 0.8333, 0.3822], ["Si", 0.5, 1.0, 0.3822], ["Si", 0.6667, 0.3333, 0.3822], ["Si", 0.8333, 0.6667, 0.3822], ["Si", 0.8333, 0.1667, 0.3822], ["C", 0.1667, 0.6667, 0.3683], ["C", 0.3333, 0.0, 0.3683], ["C", 0.1667, 0.1667, 0.3683], ["C", 0.3333, 0.5, 0.3683], ["C", 0.5, 0.8333, 0.3683], ["C", 0.5, 0.3333, 0.3683], ["C", 0.6667, 0.6667, 0.3683], ["C", 0.8333, 0.0, 0.3683], ["C", 0.6667, 0.1667, 0.3683], ["C", 0.8333, 0.5, 0.3683], ["C", 0.0, 0.8333, 0.3683], ["C", 0.0, 0.3333, 0.3683], ["H", 0.1667, 0.6667, 0.3447], ["H", 0.3333, 0.0, 0.3447], ["H", 0.1667, 0.1667, 0.3447], ["H", 0.3333, 0.5, 0.3447], ["H", 0.5, 0.8333, 0.3447], ["H", 0.5, 0.3333, 0.3447], ["H", 0.6667, 0.6667, 0.3447], ["H", 0.8333, 0.0, 0.3447], ["H", 0.6667, 0.1667, 0.3447], ["H", 0.8333, 0.5, 0.3447], ["H", 0.0, 0.8333, 0.3447], ["H", 0.0, 0.3333, 0.3447], ["Si", 0.9948, 0.4966, 0.9993], ["Si", 0.1645, 0.8296, 0.0007], ["Si", 0.9979, 0.9955, 0.9993], ["Si", 0.1636, 0.3327, 0.0001], ["Si", 0.3315, 0.6613, 0.9991], ["Si", 0.3329, 0.1646, 0.0014], ["Si", 0.4942, 0.4939, 0.0019], ["Si", 0.6636, 0.8279, 0.0], ["Si", 0.5014, 0.9992, 0.0002], ["Si", 0.6619, 0.3347, 0.9991], ["Si", 0.8307, 0.6674, 0.9988], ["Si", 0.828, 0.1624, 0.0004], ["C", 0.1646, 0.6627, 0.0129], ["C", 0.3336, 0.9982, 0.0139], ["C", 0.1641, 0.165, 0.0128], ["C", 0.3288, 0.4959, 0.0147], ["C", 0.4981, 0.83, 0.0134], ["C", 0.4963, 0.3298, 0.0151], ["C", 0.6624, 0.6629, 0.0137], ["C", 0.8312, 0.9965, 0.013], ["C", 0.666, 0.1683, 0.0137], ["C", 0.8307, 0.5004, 0.0128], ["C", 0.9978, 0.8314, 0.0142], ["C", 0.9962, 0.3289, 0.0135], ["Si", 0.1662, 0.6658, 0.055], ["Si", 0.3339, 0.9998, 0.0555], ["Si", 0.1661, 0.1665, 0.0553], ["Si", 0.3321, 0.4991, 0.0558], ["Si", 0.4995, 0.8323, 0.0552], ["Si", 0.4994, 0.3324, 0.0561], ["Si", 0.6659, 0.6661, 0.0554], ["Si", 0.8331, 0.9992, 0.0553], ["Si", 0.6668, 0.1675, 0.0553], ["Si", 0.8329, 0.5004, 0.0548], ["Si", 0.9993, 0.8327, 0.0554], ["Si", 0.9992, 0.3324, 0.0554], ["C", 0.1667, 0.5, 0.0693], ["C", 0.3333, 0.8333, 0.0693], ["C", 0.1667, 1.0, 0.0693], ["C", 0.3333, 0.3333, 0.0693], ["C", 0.5, 0.6667, 0.0693], ["C", 0.5, 0.1667, 0.0693], ["C", 0.6667, 0.5, 0.0693], ["C", 0.8333, 0.8333, 0.0693], ["C", 0.6667, 1.0, 0.0693], ["C", 0.8333, 0.3333, 0.0693], ["C", 0.0, 0.6667, 0.0693], ["C", 0.0, 0.1667, 0.0693], ["Si", 0.1667, 0.5, 0.111], ["Si", 0.3333, 0.8333, 0.111], ["Si", 0.1667, 1.0, 0.111], ["Si", 0.3333, 0.3333, 0.111], ["Si", 0.5, 0.6667, 0.111], ["Si", 0.5, 0.1667, 0.111], ["Si", 0.6667, 0.5, 0.111], ["Si", 0.8333, 0.8333, 0.111], ["Si", 0.6667, 1.0, 0.111], ["Si", 0.8333, 0.3333, 0.111], ["Si", 0.0, 0.6667, 0.111], ["Si", 0.0, 0.1667, 0.111], ["C", 0.1667, 0.6667, 0.125], ["C", 0.3333, 0.0, 0.125], ["C", 0.1667, 0.1667, 0.125], ["C", 0.3333, 0.5, 0.125], ["C", 0.5, 0.8333, 0.125], ["C", 0.5, 0.3333, 0.125], ["C", 0.6667, 0.6667, 0.125], ["C", 0.8333, 0.0, 0.125], ["C", 0.6667, 0.1667, 0.125], ["C", 0.8333, 0.5, 0.125], ["C", 0.0, 0.8333, 0.125], ["C", 0.0, 0.3333, 0.125], ["Si", 0.1667, 0.6667, 0.1666], ["Si", 0.3333, 0.0, 0.1666], ["Si", 0.1667, 0.1667, 0.1666], ["Si", 0.3333, 0.5, 0.1666], ["Si", 0.5, 0.8333, 0.1666], ["Si", 0.5, 0.3333, 0.1666], ["Si", 0.6667, 0.6667, 0.1666], ["Si", 0.8333, 0.0, 0.1666], ["Si", 0.6667, 0.1667, 0.1666], ["Si", 0.8333, 0.5, 0.1666], ["Si", 0.0, 0.8333, 0.1666], ["Si", 0.0, 0.3333, 0.1666], ["C", 1.0, 0.5, 0.1803], ["C", 0.1667, 0.8333, 0.1803], ["C", 0.0, 0.0, 0.1803], ["C", 0.1667, 0.3333, 0.1803], ["C", 0.3333, 0.6667, 0.1803], ["C", 0.3333, 0.1667, 0.1803], ["C", 0.5, 0.5, 0.1803], ["C", 0.6667, 0.8333, 0.1803], ["C", 0.5, 1.0, 0.1803], ["C", 0.6667, 0.3333, 0.1803], ["C", 0.8333, 0.6667, 0.1803], ["C", 0.8333, 0.1667, 0.1803], ["Si", 1.0, 0.5, 0.2221], ["Si", 0.1667, 0.8333, 0.2221], ["Si", 0.0, 0.0, 0.2221], ["Si", 0.1667, 0.3333, 0.2221], ["Si", 0.3333, 0.6667, 0.2221], ["Si", 0.3333, 0.1667, 0.2221], ["Si", 0.5, 0.5, 0.2221], ["Si", 0.6667, 0.8333, 0.2221], ["Si", 0.5, 1.0, 0.2221], ["Si", 0.6667, 0.3333, 0.2221], ["Si", 0.8333, 0.6667, 0.2221], ["Si", 0.8333, 0.1667, 0.2221], ["C", 0.1667, 0.6667, 0.236], ["C", 0.3333, 0.0, 0.236], ["C", 0.1667, 0.1667, 0.236], ["C", 0.3333, 0.5, 0.236], ["C", 0.5, 0.8333, 0.236], ["C", 0.5, 0.3333, 0.236], ["C", 0.6667, 0.6667, 0.236], ["C", 0.8333, 0.0, 0.236], ["C", 0.6667, 0.1667, 0.236], ["C", 0.8333, 0.5, 0.236], ["C", 0.0, 0.8333, 0.236], ["C", 0.0, 0.3333, 0.236], ["H", 0.1667, 0.6667, 0.2596], ["H", 0.3333, 0.0, 0.2596], ["H", 0.1667, 0.1667, 0.2596], ["H", 0.3333, 0.5, 0.2596], ["H", 0.5, 0.8333, 0.2596], ["H", 0.5, 0.3333, 0.2596], ["H", 0.6667, 0.6667, 0.2596], ["H", 0.8333, 0.0, 0.2596], ["H", 0.6667, 0.1667, 0.2596], ["H", 0.8333, 0.5, 0.2596], ["H", 0.0, 0.8333, 0.2596], ["H", 0.0, 0.3333, 0.2596], ["O", 0.5861, 0.3044, 0.8408], ["Al", 0.4844, 0.3122, 0.9434], ["O", 0.2566, 0.5441, 0.694], ["O", 0.9096, 0.0852, 0.6949], ["O", 0.5219, 0.5233, 0.6401], ["O", 0.0819, 0.3155, 0.73], ["Nb", 0.6731, 0.0382, 0.7682], ["O", 0.6767, 0.8391, 0.9625], ["O", 0.843, 0.9425, 0.8548], ["O", 0.1311, 0.6933, 0.8145], ["O", 0.6375, 0.6119, 0.7536], ["O", 0.51, 0.9295, 0.9127], ["Al", 0.2786, 0.921, 0.8517], ["Al", 0.8127, 0.6129, 0.8948], ["Al", 0.1679, 0.993, 0.95], ["O", 0.1278, 0.9448, 0.7894], ["O", 0.2231, 0.9696, 0.9147], ["O", 0.3907, 0.3755, 0.9186], ["Al", 0.4083, 0.2251, 0.7142], ["Al", 0.3351, 0.4905, 0.9452], ["O", 0.3246, 0.4042, 0.7553], ["Al", 0.2641, 0.4133, 0.7166], ["O", 0.3098, 0.1575, 0.6409], ["Al", 0.9241, 0.4353, 0.8895], ["O", 0.7164, 0.1781, 0.6889], ["O", 0.6381, 0.1309, 0.7995], ["Al", 0.8983, 0.232, 0.711], ["Al", 0.9587, 0.941, 0.7758], ["Al", 0.1317, 0.3138, 0.7663], ["O", 0.0886, 0.3983, 0.7934], ["Al", 0.4996, 0.4254, 0.77], ["O", 0.667, 0.6304, 0.9117], ["Al", 0.4905, 0.5293, 0.8973], ["O", 0.862, 0.8039, 0.804], ["O", 0.9886, 0.6195, 0.8972], ["O", 0.5314, 0.7991, 0.8663], ["O", 0.9817, 0.8862, 0.7388], ["O", 0.9842, 0.4724, 0.9641], ["O", 0.3085, 0.6478, 0.6433], ["Al", 0.6798, 0.7172, 0.787], ["O", 0.4352, 0.8723, 0.6947], ["O", 0.9741, 0.3717, 0.6846], ["O", 0.5449, 0.6839, 0.688], ["O", 0.5082, 0.0039, 0.6407], ["Al", 0.3952, 0.7598, 0.895], ["O", 0.0921, 0.8777, 0.8569], ["O", 0.8395, 0.8395, 0.6812], ["O", 0.8208, 0.6632, 0.6384], ["O", 0.3544, 0.971, 0.8155], ["O", 0.8269, 0.1563, 0.9625], ["Al", 0.3401, 0.9193, 0.7259], ["Al", 0.6028, 0.2384, 0.8776], ["O", 0.1682, 0.845, 0.9653], ["Al", 0.4776, 0.6578, 0.8388], ["O", 0.3265, 0.159, 0.9636], ["O", 0.4266, 0.0668, 0.8691], ["Al", 0.9691, 0.9613, 0.7051], ["Al", 0.5016, 0.1649, 0.813], ["Nb", 0.7162, 0.9745, 0.8771], ["O", 0.5242, 0.0028, 0.9648], ["O", 0.7735, 0.9249, 0.7706], ["Al", 0.4026, 0.7078, 0.6789], ["Al", 0.636, 0.4913, 0.8389], ["O", 0.9979, 0.4796, 0.6387], ["Al", 0.7158, 0.5317, 0.7308], ["O", 0.7652, 0.9569, 0.9155], ["Al", 0.6552, 0.9837, 0.9451], ["O", 0.8954, 0.5927, 0.7385], ["Al", 0.9815, 0.3245, 0.9476], ["Al", 0.8431, 0.9965, 0.6585], ["O", 0.315, 0.3066, 0.6956], ["Al", 0.2478, 0.1139, 0.7734], ["Al", 0.7964, 0.7896, 0.9371], ["O", 0.47, 0.4687, 0.9661], ["O", 0.009, 0.0439, 0.639], ["Nb", 0.6786, 0.6501, 0.6672], ["O", 0.2106, 0.7943, 0.7547], ["O", 0.5518, 0.3549, 0.7377], ["O", 0.2891, 0.5693, 0.8421], ["O", 0.9265, 0.8066, 0.9085], ["O", 0.636, 0.3385, 0.9642], ["O", 0.8243, 0.6862, 0.9636], ["O", 0.1766, 0.8488, 0.6414], ["Al", 0.0892, 0.8095, 0.8957], ["O", 0.1715, 0.8321, 0.7031], ["O", 0.97, 0.332, 0.9104], ["Al", 0.4079, 0.0249, 0.9084], ["O", 0.4094, 0.0905, 0.6904], ["O", 0.4113, 0.2398, 0.7911], ["O", 0.8349, 0.1568, 0.6396], ["O", 0.797, 0.6422, 0.8547], ["O", 0.1689, 0.3376, 0.643], ["O", 0.9708, 0.4265, 0.8521], ["Al", 0.0488, 0.7551, 0.7331], ["Al", 0.1339, 0.4768, 0.6621], ["O", 0.1574, 0.3453, 0.9619], ["O", 0.3381, 0.6396, 0.9639], ["O", 0.1344, 0.0444, 0.6861], ["O", 0.806, 0.1859, 0.7459], ["O", 0.7089, 0.1417, 0.8722], ["O", 0.5103, 0.5286, 0.8584], ["O", 0.6909, 0.8505, 0.6396], ["O", 0.697, 0.5287, 0.6928], ["O", 0.5019, 0.964, 0.7484], ["O", 0.6033, 0.5208, 0.8028], ["Al", 0.2259, 0.9558, 0.6724], ["O", 0.5178, 0.2093, 0.9144], ["Al", 0.2125, 0.8421, 0.7914], ["Al", 0.5426, 0.0487, 0.6773], ["Al", 0.8254, 0.307, 0.6592], ["O", 0.0098, 0.9927, 0.9624], ["O", 0.6946, 0.3296, 0.6405], ["O", 0.3787, 0.6006, 0.9093], ["Nb", 0.1138, 0.517, 0.8253], ["Al", 0.1933, 0.196, 0.6615], ["O", 0.7446, 0.4158, 0.8884], ["Al", 0.9116, 0.8243, 0.8423], ["O", 0.0915, 0.1386, 0.7747], ["O", 0.5515, 0.7407, 0.8063], ["O", 0.2618, 0.7945, 0.8803], ["O", 0.3119, 0.0823, 0.7404]]}, "definitions": "The barrier for holes is the channel's valence edge less the insulator's, and that for electrons is the insulator's conduction edge less the channel's. By our own rule, the glass's valence edge passes over one filled level for every 20 anions, which in oxides usually puts it 0.2 to 0.7 eV under the highest, and with nitrogen can put it further. Its conduction edge passes over up to as many empty levels that are spread over fewer than ten atoms.", "run_times": ["r²SCAN and HSE06 on the channel's crystal (8 atoms): 8 s on 16 vCPUs (Intel Xeon).", "melt, quench and vibrations of the glass with PET-MAD, 6 runs (120 atoms): 2,654 to 5,078 s each on 4 vCPUs (AMD EPYC).", "r²SCAN relaxation of the glass in the DFT code, 6 runs (120 atoms): 116 to 517 s each on 16 vCPUs (AMD EPYC, Intel Xeon).", "levels of the glass in the DFT code, once with HSE06 and twice with dielectric-dependent PBE0, 6 runs (120 atoms): 138 to 268 s each on 16 vCPUs (AMD EPYC).", "melt and quench of the insulator on the channel with PET-MAD, 10 runs (289 atoms): 871 to 1,598 s each on 16 vCPUs (AMD EPYC, Intel Xeon).", "r²SCAN relaxation of the stack in the DFT code, 10 runs (385 atoms): 199 to 617 s each on 16 vCPUs (AMD EPYC, Intel Xeon)."]}